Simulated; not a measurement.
{"formula": "Y5Cu3", "space_group": "P4/mmm", "property": "optical response and colour of a metal", "method": {"name": "r²SCAN", "program": "dft", "known_error": "In our tests on 21 metals, its reflectance near 633 nm missed the measured one by 4 percentage points in the median, but by 19 to 28 in copper, TiN and AuAl₂, and in an earlier test by 38 in VN."}, "notes": ["The spectrum is that of independent particles, without local fields or spin–orbit coupling. The free electrons' damping isn't calculated, but taken as 0.1 eV. The transitions between bands are smeared by 0.1 eV, and their lifetimes, which would smooth peaks and dips, are left out.", "A reflectance is a flat surface's at normal incidence, and the colour is that of its mirror reflection in daylight. They and ε are means over polarisations. The film is free-standing and has that mean ε, and the sunlight is AM1.5G. The sphere is far smaller than the wavelength, and a value for a range is a mean over photon energy. The dip is the lowest clear local minimum from 390 to 750 nm, and its place is only rough.", "r²SCAN puts the filled d bands of Cu too high, so any transitions from them begin too low, in a true metal by some tenths of an eV.", "The lowest plasmon is taken as the first energy at which ε₁ rises through zero with an ε₂ under 2, or under 5 if that zero is sharp. The strongest peak of energy loss can lie far higher. Over 8 eV ε₁ often grazes zero, so the plasmon can be many eV wide, and another zero could have counted. Its energy hasn't been tested against measurement."], "values": {"unscreened_plasma_energy_of_free_electrons_eV": 3.32, "least_unscreened_plasma_energy_over_polarisations_eV": 2.16, "polarisation_of_plasmon_and_onset": "across c", "lowest_plasmon_eV": 11.91, "interband_onset_eV": null, "reflectance_percent": {"450 nm": 38, "550 nm": 53, "633 nm": 60, "650 nm": 61}, "permittivity_at_633_nm": {"ε1": -6.2, "ε2": 12}, "dip_in_reflectance": {"wavelength_nm": 400, "reflectance_percent": 31}, "interband_ε2": {"0.5 eV": 72, "0.75 eV": 47, "1 eV": 36, "1.25 eV": 25, "1.5 eV": 17, "2 eV": 11, "3 eV": 6.2, "5 eV": 6.9}, "plasmonic_quality_−ε1/ε2_at_633_nm": 0.54, "colour_CIELAB": {"L*": 78, "a*": 0, "b*": 16, "C*": 16}, "sunlight_absorbed_by_an_opaque_piece_percent": 41, "daylight_through_a_10_nm_film_percent": 41, "width_of_hyperbolic_range_eV": 0.0, "absorption_of_a_small_sphere_in_water_um2_per_um3": {"400 to 700 nm": 30, "700 to 1350 nm": 6.3}, "mean_interband_ε2_from_800_to_2500_nm": 36}, "structure": {"cell": {"a": 3.475, "c": 16.015}, "sites": [["Y", "1a", 0, 0, 0], ["Y", "2g", 0, 0, 0.213], ["Y", "2h", 0.5, 0.5, 0.3948], ["Cu", "1b", 0, 0, 0.5], ["Cu", "2h", 0.5, 0.5, 0.1086]], "relaxed_in": "r²SCAN", "starting_structure": "a calculated one from the Alexandria database"}, "ground_state": {"method": "r²SCAN", "program": "dft", "energy_above_hull_meV_per_atom": 39, "magnetic_order": "none"}, "notes_on_the_results": {"notes": ["The free electrons' plasma energy is 3.32 eV (3.8 across c and 2.2 along c). The plasmon is given for light polarised across c, where the crystal conducts best. That polarisation's ε₁ first rises through zero at 2.87 eV, but with an ε₂ of 6.0 that is too damped to count as a plasmon. The lowest zero that is sharp, or has little loss, is the plasmon at 11.91 eV.", "Up to 8 eV, the mean ε₂ of the transitions between bands has a local peak of 8.9 at 4.2 eV. For light polarised across c, the ε₂ of the transitions between bands is already over 1 at 0.3 eV, the lowest energy that is looked at, so no onset is given. A clear window, in which it stays under 1 just above the plasmon, is looked for only where the plasmon lies under 5 eV.", "At 633 nm, by axis, ε is −4.4 + 13i across c and −9.8 + 8.1i along c. Depending on the polarisation, it reflects 55% across c and 70% along c, a contrast of 15 points.", "Between 0.5 and 5 eV, a small sphere of it in water absorbs with its most prominent peak at 2.72 eV, where its cross-section for each volume is 41 μm² per μm³ and ε is −1.6 + 6.1i for the polarisation that absorbs most. By 5 eV that cross-section has risen further, to 72. The sphere's plasmon needs ε₁ near −3.5 and a small ε₂.", "From 4.20 eV to 4.57 eV, ε₁ is negative for one polarisation and positive for another, and that is the widest of several such stretches. But to count as hyperbolic it has to be larger in size than ε₂ in both, and no such range is 0.05 eV wide. Within that stretch it comes nearest at 4.34 eV, where ε is −1.2 + 9.3i across c and 1.0 + 7.7i along c."]}, "run_times": {"this_property": ["r²SCAN single point with independent-particle optics (8 atoms, 324 k-points, 162-point k-mesh for the optics, 138 bands, k·p interpolation between the k-points): 48 s on 4 vCPUs (AMD EPYC)."]}}